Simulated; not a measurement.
{"formula": "La3CuSiS7", "space_group": "P6_3", "property": "Seebeck coefficient against doping and temperature", "of": {"carriers": "electrons"}, "method": {"name": "Boltzmann equation at a constant relaxation time, on HSE06's bands with spin–orbit coupling, as our own script fitted them to its levels and r²SCAN's", "program": "The DFT code and BoltzTraP2 26.3.1", "known_error": "In our only tests with gaps over 1 eV in r²SCAN, on three oxides and TiCoSb, whose gaps reach 2.2 eV, it fell short of all 14 measured coefficients, typically by a third."}, "notes": ["BoltzTraP2 interpolated the bands from 62 k-points that symmetry leaves distinct, and misses further points near the edges by about 3 meV.", "Each mass is that of one parabolic band with as many electrons and the same conductivity or Seebeck coefficient.", "The values without an axis are for grains of all orientations side by side.", "While one sign of carrier conducts, the coefficient depends on how the relaxation time changes with energy, and not on its length. The second set of values has scattering in proportion to the density of states, which in doped crystals missed measurements by more, nearly always falling short, and sometimes had the wrong sign.", "The highest power factor is sought among the dopings of 10¹⁷ to 10²¹ per cm³ that give the coefficient the carriers' own sign, and leave the Fermi level within 0.5 eV of the gap.", "Doping only moves the Fermi level in the static crystal's bands, which is crude at 10²¹ per cm³. Phonon drag and polarons are left out, and whether the crystal can be so doped or so heated isn't calculated.", "The remaining notes are on the crystal's structure and ground state.", "r²SCAN puts Cu's and Ag's filled d levels too high, so such a compound's gap is typically 0.6 to 1.1 eV too narrow, and can close."], "caution": "Some of these results are doubtful; see the notes after them.", "values": {"net_doping_per_cm3": [1e+18, 1e+19, 1e+20, 1e+21], "seebeck_coefficient_microvolt_per_K": {"300 K": [-530, -333, -149, -21], "600 K": [-603, -405, -209, -37], "900 K": [-638, -440, -242, -51]}, "seebeck_coefficient_with_scattering_by_density_of_states_microvolt_per_K": {"300 K": [-478, -284, -120, -30], "600 K": [-580, -383, -197, -49], "900 K": [-630, -432, -239, -58]}, "seebeck_coefficient_by_axis_microvolt_per_K": {"a": {"300 K": [-520, -323, -139, -10], "600 K": [-590, -392, -197, -17], "900 K": [-623, -424, -227, -28]}, "c": {"300 K": [-540, -344, -158, -27], "600 K": [-614, -416, -219, -47], "900 K": [-650, -451, -253, -62]}}, "conductivity_over_relaxation_time_1e18_per_ohm_m_s": {"300 K": [0.033, 0.32, 3.1, 22], "600 K": [0.029, 0.29, 2.8, 22], "900 K": [0.027, 0.27, 2.6, 21]}, "conductivity_over_relaxation_time_by_axis_1e18_per_ohm_m_s": {"a": {"300 K": [0.025, 0.24, 2.2, 12], "600 K": [0.02, 0.2, 1.9, 11], "900 K": [0.017, 0.17, 1.6, 10]}, "c": {"300 K": [0.048, 0.48, 4.8, 43], "600 K": [0.047, 0.47, 4.7, 44], "900 K": [0.046, 0.46, 4.5, 42]}}, "fermi_level_above_the_conduction_band_bottom_eV": {"300 K": [-0.09, -0.03, 0.04, 0.3], "600 K": [-0.25, -0.12, 0.01, 0.31], "900 K": [-0.41, -0.23, -0.04, 0.31]}, "conductivity_mass_in_electron_masses": {"300 K": [0.87, 0.87, 0.92, 1.3], "600 K": [0.97, 0.97, 1.0, 1.3], "900 K": [1.1, 1.1, 1.1, 1.3]}, "seebeck_mass_in_electron_masses": {"300 K": [1.3, 1.3, 1.3, 0.7], "600 K": [1.2, 1.2, 1.1, 0.62], "900 K": [1.0, 1.0, 0.98, 0.57]}, "highest_power_factor_over_relaxation_time_1e10_W_per_m_K2_s": {"300 K": 6.8, "600 K": 13, "900 K": 17}, "doping_at_that_power_factor_per_cm3": {"300 K": 9e+19, "600 K": 2e+20, "900 K": 2e+20}, "seebeck_coefficient_at_that_power_factor_microvolt_per_K": {"300 K": -158, "600 K": -171, "900 K": -177}, "gap_of_these_bands_eV": 2.65}, "structure": {"cell": {"a": 10.358, "c": 5.851}, "sites": [["La", "6c", 0.1233, 0.3568, 0], ["Cu", "2a", 0, 0, 0.0223], ["Si", "2b", "1/3", "2/3", 0.4138], ["S", "2b", "1/3", "2/3", 0.7732], ["S", "6c", 0.0843, 0.2466, 0.5135], ["S", "6c", 0.1161, 0.5899, 0.2752]], "relaxed_in": "r²SCAN", "starting_structure": "a calculated one from the Materials Project"}, "ground_state": {"method": "r²SCAN", "program": "dft", "energy_above_hull_meV_per_atom": 0, "magnetic_order": "none"}, "notes_on_the_results": {"notes": ["The bands are r²SCAN's, corrected by a fit to HSE06's own levels at 46 k-points. Near the edges the fit misses a point that is left out of it by about 18 meV, on average.", "The bands have a gap of 2.65 eV, against a gap of 2.02 eV in r²SCAN with spin–orbit coupling. HSE06 places f bands only roughly, so these results would be unreliable if the narrow f bands of La lay near a band edge, which this calculation doesn't tell.", "Within 0.3 eV of their bottom, the conduction bands have minima at K (2 valleys). Near the valence band's top the fit misses one of HSE06's own levels by 49 meV. Valleys with a barrier of under 15 meV between them count as one."]}, "run_times": {"this_property": ["r²SCAN+SOC single point with band energies, 6 runs (24 atoms, 36 k-points): from 26 s (bands at 3 k-points) to 97 s (bands at 37 k-points) on 16 vCPUs (AMD EPYC), summing to 5.8 min.", "Gaussian-process model of a hybrid's correction to the bands, 4 runs: 2 to 3 s each on 4 vCPUs (AMD EPYC), summing to 9 s.", "HSE06+SOC single point with band energies, 7 runs (24 atoms, 12 k-points, bands at 6 k-points, light settings): 5.1 to 7.3 min each on 32 vCPUs (AMD EPYC), summing to 44 min.", "BoltzTraP2, band interpolation and Boltzmann transport (24 atoms, 34 bands, 62 irreducible k-points): 8 s on 4 vCPUs (AMD EPYC).", "BoltzTraP2, band interpolation and search for valleys (24 atoms, 34 bands, 62 irreducible k-points): 3 s on 4 vCPUs (AMD EPYC).", "Together these used 25 vCPU-hours."]}}